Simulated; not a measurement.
{"formula": "Na2Li2NiTeO6", "space_group": "C2", "property": "refractive index and optical absorption", "method": {"name": "r²SCAN+U by independent particles, moved to HSE06's gap, without excitons, local fields, phonons or spin–orbit coupling", "program": "dft", "known_error": "We have no test on magnets, and in our tests on 54 other crystals with direct gaps over 1.2 eV, it missed the refractive index measured below the gap by 3% on average."}, "notes": ["In a magnet one shift for all transitions is crude, and those within an ion's own shell, which colour many such crystals, are missing. If p, d or f levels of Te form a band edge, spin–orbit coupling mixes them, which can brighten a weak or forbidden transition, though not one that parity forbids, and can shrink the spread between polarisations.", "The onsets share the error of HSE06's gap. In our tests on 44 magnetic insulators of 3d metals, HSE06 missed the measured gap, mostly an edge of absorption, by 0.7 eV on average, and was usually too wide.", "The remaining notes are on the crystal's structure and ground state.", "In our tests on oxides of divalent Mn or Ni, the gap in r²SCAN with a U was mostly too narrow, by up to 1.8 eV.", "r²SCAN+U can choose the wrong magnetic order, or give one to a crystal that really has none."], "structure": {"cell": {"a": 5.369, "b": 9.249, "c": 5.447, "beta": 112.53}, "sites": [["Na", "2a", 0, 0, 0], ["Na", "2b", 0, 0.4876, 0.5], ["Li", "2a", 0, 0.3247, 0], ["Li", "2a", 0, 0.6689, 0], ["Ni", "2b", 0, 0.1541, 0.5], ["Te", "2b", 0, 0.8203, 0.5], ["O", "4c", 0.2146, 0.8044, 0.283], ["O", "4c", 0.2204, 0.9746, 0.7215], ["O", "4c", 0.2487, 0.1813, 0.2685]], "relaxed_in": "r²SCAN+U (U = 2.4 eV on Ni)", "starting_structure": "a calculated one from the Open Quantum Materials Database"}, "values": {"refractive_index_at_long_wavelengths": 1.79, "electronic_permittivity": 3.21, "refractive_index_at_589_nm": 1.82, "refractive_index_at_589_nm_by_polarisation": {"perpendicular to the ab plane": 1.79, "along b": 1.82, "at 3° from a": 1.84}, "birefringence_at_long_wavelengths": 0.041, "birefringence_at_589_nm": 0.047, "abbe_number": 40, "onset_of_direct_absorption_at_1_per_μm_eV": 5.05, "onset_above_band_gap_eV": 0.84, "onset_of_direct_absorption_at_10_per_μm_eV": 5.55, "direct_absorption_at_589_nm_per_μm": 0, "efficiency_of_an_ideal_solar_cell_0.5_μm_thick_by_direct_absorption_percent": 0.0}, "ground_state": {"method": "r²SCAN+U", "program": "dft", "energy_above_hull_meV_per_atom": 30, "magnetic_order": "antiferromagnetic"}, "notes_on_the_results": {"notes": ["Every transition is moved up by 1.04 eV, which makes the least direct gap 4.27 eV, as in HSE06. The band gap in HSE06 is 4.22 eV, and without phonons nothing is absorbed between the two.", "The transition across r²SCAN+U's least direct gap is weak: its Kane energy 2|p|²/m is 0.04 eV, as a mean over polarisations. The first transition at that point whose mean Kane energy is 1 eV or more lies 0.89 eV higher.", "Direct absorption that is under 1 per μm, but can still matter in a thick piece, begins at the least direct gap of 4.27 eV.", "Some polarisation reaches 1 per μm at 5.02 eV, and at 5.18 eV all of them do, a spread of 0.17 eV. The first polarisation lies at 5° from a and the last nearly perpendicular to the ab plane, 89° apart.", "Up to 11 eV, the mean ε₂, smoothed by 0.1 eV, has a peak of 2.2 at 6.2 eV."]}, "run_times": {"this_property": ["HSE06 single point with band energies (24 atoms, 24 k-points, bands at 4 k-points, spin-polarised): 87 s on 16 vCPUs (Intel Xeon).", "r²SCAN+U single point with independent-particle optics (24 atoms, 144 k-points, 164 bands, k·p interpolation between the k-points, spin-polarised): 3.4 min on 16 vCPUs (Intel Xeon).", "r²SCAN+U single point with independent-particle optics (24 atoms, 144 k-points, 1 k-point for the optics, 45 empty bands, spin-polarised): 90 s on 16 vCPUs (Intel Xeon).", "Together these used 1.7 vCPU-hours."]}}